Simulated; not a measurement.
{"formula": "K3Na2InO4", "space_group": "P2_1/c", "property": "effective masses", "method": {"name": "r²SCAN without spin–orbit coupling or phonons, as the bare bands' conductivity masses, averaged over each edge's carriers at 300 K", "program": "The DFT code and BoltzTraP2 26.3.1", "known_error": "We have no test on bands as narrow as its holes', whose masses depend strongly on the functional, and whose real carriers often hop as small polarons, while in our tests the electrons' masses of 12 semiconductors were 8% off HSE06's."}, "notes": ["A carrier's mass is the harmonic mean over directions.", "The distance to the next band is the least at one k-point, among the states within 0.1 eV of the edge.", "A density-of-states mass gives the effective density of states at 300 K, and can lie under the conductivity mass where a band isn't parabolic.", "Coordinates of k are in the reciprocal axes of the conventional cell.", "The remaining notes are on the crystal's structure and ground state.", "The gap in r²SCAN is typically 20 to 30% too narrow, by our tests."], "values": {"electron_mass_mₑ": 0.42, "electron_masses_by_direction_mₑ": {"at 17° from c": 0.41, "across that direction": 0.42}, "electron_density_of_states_mass_mₑ": 0.41, "effective_density_of_conduction_states_at_300_K_per_cm3": 6.6e+18, "conduction_bottom_at": "Γ", "distance_to_the_next_conduction_band_eV": 1.58, "hole_mass_mₑ": 17, "hole_masses_by_direction_mₑ": {"at 11° from [10−1]": 11, "along b": 18, "at 23° from [101]": 44}, "hole_density_of_states_mass_mₑ": 11, "effective_density_of_valence_states_at_300_K_per_cm3": 9.1e+20, "valence_top_at": "zone-boundary point k = (0.5, 0, 0)", "distance_to_the_next_valence_band_eV": 0.0}, "structure": {"cell": {"a": 7.277, "b": 9.657, "c": 12.321, "beta": 125.39}, "sites": [["K", "4e", 0.0448, 0.2349, 0.1571], ["K", "4e", 0.2735, 0.0094, 0.5115], ["K", "4e", 0.4503, 0.6742, 0.6174], ["Na", "4e", 0.189, 0.5736, 0.7259], ["Na", "4e", 0.2471, 0.162, 0.9919], ["In", "4e", 0.2948, 0.6284, 0.2709], ["O", "4e", 0.0721, 0.7148, 0.0838], ["O", "4e", 0.1481, 0.0303, 0.8076], ["O", "4e", 0.4013, 0.7116, 0.9109], ["O", "4e", 0.4103, 0.0777, 0.2114]], "relaxed_in": "r²SCAN", "starting_structure": "a calculated one from the Materials Project"}, "ground_state": {"method": "r²SCAN", "program": "dft", "energy_above_hull_meV_per_atom": 0, "magnetic_order": "none"}, "run_times": {"this_property": ["r²SCAN single point with band energies, 6 runs (40 atoms, 16 k-points): from 18 s (bands at 26 k-points) to 84 s (bands at 320 k-points) on 16 vCPUs (AMD EPYC), summing to 5.7 min.", "BoltzTraP2, band interpolation and Boltzmann transport (40 atoms, 23 bands, 378 irreducible k-points): 12 s on 4 vCPUs (Intel Xeon).", "Together these used 92 vCPU-minutes."]}}